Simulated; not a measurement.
{"formula": "CrSi", "space_group": "P2_13", "property": "a calculation that gave no result", "of": {"calculation": "the phonons' Boltzmann equation", "settings": {"functional": "r2SCAN", "temperature": 300, "grain": 100}}, "method": {"name": "the phonons' Boltzmann equation, for the crystal as relaxed in r²SCAN", "program": "dft"}, "notes": ["Those differ slightly, which adds to the error of any difference between the runs, and can by itself fail a check.", "The remaining notes are on the crystal's structure and ground state.", "r²SCAN puts the magnetic metals Cr, Fe and Co too low in energy beside many of their compounds, so one that has been made can seem unstable, most of all where that element is among its competing phases.", "r²SCAN can give a metal moments that are too large, or that the real one lacks, and can choose the wrong order."], "caution": "The crystal's structure or ground state is in some doubt; see the notes after the results.", "structure": {"cell": {"a": 4.621}, "sites": [["Cr", "4a", 0.1114, 0.1114, 0.1114], ["Si", "4a", 0.4039, 0.4039, 0.4039]], "relaxed_in": "r²SCAN", "starting_structure": "a measured one from the Crystallography Open Database"}, "ground_state": {"method": "r²SCAN", "program": "dft", "energy_above_hull_meV_per_atom": 70, "magnetic_order": "ferrimagnetic", "kind_of_order_is_decided_in_this_method": false}, "notes_on_the_results": {"notes": ["The conductivity isn't settled, since in 2 of the first 2 pairs of displaced supercells the electrons settled with other magnetic moments than the crystal's at rest. The supercells have other k-points and another smearing than the ground state, which can change a metal's moments too.", "The remaining notes are on the crystal's structure and ground state.", "The magnetic order is undecided, since the lowest states are too close to rank with confidence.", "In its magnetic order, a distortion strains the crystal by up to 0.7% and shifts atoms by up to 0.05 Å, which is averaged out in the structure that is given."]}, "run_times": {"this_calculation": ["Drawing of randomly displaced supercells: 1 s on 4 vCPUs (AMD EPYC).", "r²SCAN single point, with its SCF unconverged (40 atoms, 72 k-points, spin-polarised): 14 min on 16 vCPUs (AMD EPYC).", "r²SCAN single point (40 atoms, 72 k-points, spin-polarised): 18 min on 32 vCPUs (AMD EPYC).", "r²SCAN single point, 3 runs (72 k-points, spin-polarised): from 29 s (24 atoms) to 97 s (40 atoms) on 16 vCPUs (AMD EPYC), summing to 2.6 min.", "Together these used 14 vCPU-hours."]}}